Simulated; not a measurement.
{"formula": "MgPd4Ga2Al", "space_group": "R-3m", "property": "Bader charges", "method": {"name": "r²SCAN, with Bader's analysis of the density", "program": "our DFT code", "known_error": "In our tests on over 100 crystals, our DFT code's and VASP's mean charges of an element differed by 0.01 e in the median, and by about 0.3 e at most, in perchlorates, where our DFT code's match a calculation with all the electrons."}, "notes": ["Sites are numbered by element in the order of the structure's list, and are given only where an element's atoms differ by 0.05 e or more.", "A Bader charge is not an oxidation state: in a salt it's usually smaller, and in an alloy it also counts how the atoms share the space.", "Our own script averages the atoms' charges, and gives any maximum of the density on a bond between two like atoms of a non-metal or metalloid to those atoms.", "Electrons between the atoms, as in an electride, count as an atom's unless the density has a maximum there."], "values": {"mean_charges_e": {"Mg": 1.62, "Pd": -1.07, "Ga": 0.4, "Al": 1.88}, "charges_of_unlike_sites_e": {"Pd1": -1.03, "Pd2": -1.11}, "mean_basin_volumes_Å3": {"Mg": 5.3, "Pd": 19.8, "Ga": 13.3, "Al": 6.4}}, "structure": {"cell": {"a": 4.354, "c": 21.422}, "sites": [["Mg", "3a", 0, 0, 0], ["Pd", "6c", 0, 0, 0.1293], ["Pd", "6c", 0, 0, 0.3814], ["Ga", "6c", 0, 0, 0.2531], ["Al", "3b", 0, 0, 0.5]], "relaxed_in": "r²SCAN", "starting_structure": "a calculated one from the Alexandria database"}, "ground_state": {"method": "r²SCAN", "program": "our DFT code", "energy_above_hull_meV_per_atom": 19, "magnetic_order": "none"}, "run_times": {"this_property": ["Our DFT code, r²SCAN single point with Bader charges (8 atoms, 864 k-points): 32 s on 4 vCPUs (AMD EPYC)."]}}